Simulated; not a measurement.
{"material": "amorphous SiO₂/largely crystalline HfO₂ with an oxide layer of 75% Sc and 25% Ti", "family": "dipole layers between amorphous silica and largely crystalline hafnia", "design": {"dopant": "Ti", "codopant": "Sc", "share": 75}, "added_cations_1e14_per_cm2": {"Sc": 5.44, "Ti": 1.81}, "method": "Learned potentials made this structure. NEP89 quenched the two films, and PET-MAD relaxed them, and then, with every mass set to 25 u, melted the middle of the stack at 5000 K, held it at 3200 K for 4.5 ps, cooled it to 1400 K in 9 ps and then to 100 K, and relaxed it. r²SCAN at 500 eV (PAW, Γ point, dipole correction) then relaxed it for up to 12 steps, towards 0.12 eV/Å. Atoms tagged 0 stayed where the potentials put them, and those tagged 2 moved as one body. The undoped stacks' and crystalline oxides' values were calculated beforehand in the DFT code, with the same PAW files. A threshold shift is the vacuum step of a blank, which is the same stack with a layer of HfO₂, less this stack's.", "check_against_measurements": "This method missed its check: for six elements, differences between mean shifts were 0.32 V off, where 0.25 was allowed and predicting no change gives 0.44. That supports a large change's direction, and not its size. The other quantities are unchecked. Measured with Sc alone, in other stacks: −0.05 V for a whole film of its oxide, with fixed charge taken out (Adachi et al., ECS Transactions 11(4), 157, 2007). Measured with Ti alone, in other stacks: about +0.25 V for 1 nm of its oxide (Maeng et al., Applied Physics Letters 96, 082905, 2010).", "limits": "There is no silicon channel, gate metal or fixed charge, and the layer was put at the interface by hand. The potentials have no explicit long-range electrostatics. PET-MAD's energies favour large dipoles more than r²SCAN's do, so it probably exaggerates differences between layers. The slab's free faces can set its gap. The melt's height is fixed by an assumed volume for each oxide, which the added thickness mostly repeats.", "note": "This is one small glass. Its step scatters from glass to glass by 0.6 to 1.2 V, depending on the layer, so only the mean of many is a prediction. A state's shares are as the DFT code divides it among the atoms, and another division would give other shares.", "zero_of_the_shifts": "The blank only adds HfO₂ to HfO₂, which should shift nothing, yet its vacuum step lies 0.26 ± 0.05 V from that of the stack with no layer, for an unknown cause. So the zero of these shifts is unsure by about that much, and those from the blank were mostly more negative than the measured ones. This layer's mean shift is negative from the blank and positive from the stack with no layer, so the calculation doesn't show which way it moves a threshold.", "threshold_shift_of_all_cells_V": {"mean": -0.134, "standard_error": 0.06, "cells": 128, "mean_from_the_stack_with_no_layer": 0.131}, "r2SCAN": {"vacuum_step_hafnia_less_silica_eV": -1.24, "slab_gap_eV": 3.894, "highest_filled_state_shares": {"O": 0.95, "Si": 0.01, "Hf": 0.02, "Sc": 0.01, "Ti": 0.0}, "lowest_empty_state_shares": {"O": 0.47, "Si": 0.52, "Hf": 0.0, "Sc": 0.0, "Ti": 0.0}, "threshold_shift_V": -0.618, "largest_force_left_eV_per_angstrom": 0.06, "dopants": {"Sc": {"effective_coordination_number": 4.34, "oxygen_bond_angstrom": 2.02, "share_of_its_oxygens_on_Si": 0.5, "share_of_its_oxygens_on_Hf": 0.55}, "Ti": {"effective_coordination_number": 4.09, "oxygen_bond_angstrom": 1.833, "share_of_its_oxygens_on_Si": 0.33, "share_of_its_oxygens_on_Hf": 0.56}}, "Si_O_Si_bridges": 40, "oxygens_on_one_Si": 15, "O_O_bonds": 0}, "structure_from_the_learned_potentials": {"cell_angstrom": [10.5, 10.5, 29.0], "elements": "O O Si O Si O O O O O Si Si O O O O O O O Si O O Si O O O O O Si O O O O Si O Si O Si O O Si O O O Si O O O Si O Si Si Si Si Si O O O O O O O O O Si Si Si Si O Si O Si Hf O O O Hf Hf O O O O O O Hf Hf O O O O O O O O O O O O O O O Hf Hf O O Hf Hf O O Hf Hf O O O Hf O O Hf Hf Hf O Hf O O O O O Hf O O Hf Hf O Hf O O O O Hf Hf O O Hf Hf O Sc Sc O O Ti O O O O Sc O Sc O O Sc Sc O O Ti O", "tags": "000100110111100000111011001101010000010101100100101111111100111110000000112212212121222121111221222222112111122221221122112121122211211112121112111111111111111111111", "positions_angstrom": [[3.497, 2.172, 6.421], [4.709, 10.22, 8.748], [0.591, 2.062, 8.783], [7.413, 2.549, 9.534], [2.102, 1.363, 6.432], [1.678, 7.81, 5.324], [0.737, 1.99, 10.349], [3.428, 0.334, 10.999], [9.574, 1.588, 8.44], [8.558, 0.269, 10.586], [6.063, 3.424, 9.408], [3.788, 4.956, 14.194], [3.047, 3.562, 11.116], [1.025, 2.388, 5.766], [9.637, 4.157, 6.514], [4.038, 8.484, 5.976], [7.383, 0.137, 8.39], [5.687, 0.768, 6.581], [4.775, 8.49, 10.662], [6.206, 4.752, 12.246], [1.257, 5.575, 10.925], [10.448, 8.305, 9.056], [4.708, 10.118, 10.411], [7.578, 4.057, 12.624], [1.365, 6.654, 7.704], [8.922, 6.267, 8.135], [9.403, 6.449, 10.81], [3.859, 6.006, 10.699], [2.509, 8.99, 6.082], [0.564, 7.634, 12.481], [2.26, 10.498, 5.556], [2.311, 7.919, 9.964], [4.19, 7.248, 8.352], [8.236, 1.189, 9.258], [9.948, 6.637, 5.789], [6.011, 10.142, 7.723], [7.526, 5.428, 6.095], [3.863, 7.409, 9.937], [5.747, 3.474, 6.496], [5.241, 8.427, 13.608], [4.978, 2.168, 7.036], [9.619, 2.959, 15.01], [2.705, 5.366, 13.041], [4.911, 2.234, 8.679], [9.001, 5.64, 6.643], [10.337, 5.089, 13.102], [5.216, 6.1, 6.456], [1.629, 1.094, 7.98], [2.739, 5.07, 11.407], [0.963, 3.523, 8.143], [6.654, 7.652, 13.234], [9.6, 6.982, 9.358], [7.525, 10.331, 11.808], [4.841, 9.568, 14.684], [0.15, 6.159, 11.975], [4.264, 6.155, 15.185], [7.22, 6.992, 14.648], [6.344, 6.385, 12.223], [6.573, 4.87, 8.549], [2.074, 9.091, 7.634], [7.546, 8.759, 12.368], [6.062, 0.142, 11.133], [1.586, 2.136, 13.391], [7.219, 2.972, 18.493], [0.728, 8.327, 13.963], [6.244, 4.941, 6.942], [4.938, 7.596, 6.984], [1.471, 7.997, 8.63], [6.199, 8.6, 7.256], [1.042, 6.544, 6.105], [1.518, 5.007, 5.821], [0.704, 3.779, 6.541], [9.998, 7.31, 19.876], [7.938, 5.085, 16.489], [6.301, 6.478, 21.861], [9.801, 3.954, 21.671], [6.37, 1.482, 19.597], [8.051, 5.362, 22.153], [8.046, 9.241, 23.607], [8.196, 8.392, 16.917], [6.301, 3.953, 21.67], [1.124, 1.454, 20.048], [2.8, 6.477, 21.863], [8.007, 0.467, 20.027], [4.55, 5.363, 22.153], [1.049, 0.115, 22.139], [8.054, 6.802, 23.673], [4.756, 1.34, 16.732], [9.8, 1.234, 21.853], [3.595, 0.034, 14.286], [7.608, 5.644, 19.991], [0.385, 5.195, 16.072], [1.612, 1.532, 16.111], [4.548, 9.242, 23.611], [4.55, 6.802, 23.676], [10.218, 3.128, 17.934], [6.298, 9.205, 21.658], [4.548, 3.988, 23.622], [9.8, 6.48, 21.851], [4.548, 1.546, 23.668], [9.801, 9.208, 21.656], [6.301, 7.952, 23.244], [9.062, 6.822, 16.153], [6.306, 0.012, 18.106], [2.8, 9.203, 21.657], [6.386, 7.412, 19.852], [5.993, 4.607, 18.94], [2.305, 3.428, 18.375], [8.313, 1.06, 16.931], [1.049, 5.362, 22.152], [9.801, 7.95, 23.238], [1.051, 3.989, 23.624], [1.05, 1.546, 23.67], [0.896, 5.614, 20.007], [2.8, 7.951, 23.244], [2.799, 1.229, 21.852], [4.851, 3.029, 19.574], [4.201, 10.007, 18.049], [9.8, 2.696, 23.251], [6.3, 2.695, 23.25], [0.762, 9.954, 13.89], [0.796, 1.342, 18.067], [8.049, 3.988, 23.626], [2.838, 0.976, 18.271], [2.798, 3.953, 21.668], [5.134, 4.316, 17.113], [1.162, 8.205, 19.969], [4.548, 0.113, 22.138], [1.045, 6.801, 23.674], [6.3, 1.23, 21.855], [8.57, 3.171, 16.758], [3.002, 2.194, 19.939], [8.05, 1.546, 23.672], [2.884, 7.336, 19.498], [4.664, 8.446, 19.437], [4.519, 0.565, 20.037], [9.998, 6.587, 18.022], [1.049, 9.241, 23.61], [0.897, 4.946, 18.029], [8.05, 0.116, 22.138], [4.519, 8.934, 16.179], [6.118, 6.574, 18.018], [8.418, 9.876, 18.175], [2.8, 2.695, 23.248], [5.702, 4.05, 10.839], [6.07, 5.913, 16.138], [3.023, 7.454, 16.291], [2.965, 3.89, 15.12], [6.971, 2.626, 15.412], [1.893, 0.746, 14.494], [2.707, 8.678, 17.922], [9.976, 7.822, 14.806], [2.057, 7.857, 14.729], [8.176, 8.298, 19.606], [0.772, 3.988, 14.481], [2.555, 6.154, 17.871], [8.129, 2.575, 13.7], [7.898, 0.832, 12.983], [10.344, 10.162, 18.158], [2.28, 1.838, 11.47], [3.618, 2.979, 16.836], [5.104, 4.39, 13.43], [6.226, 10.399, 14.919], [6.5, 1.058, 16.225], [4.645, 5.836, 20.066]]}, "structure_after_r2SCAN": {"cell_angstrom": [10.5, 10.5, 29.0], "elements": "O O Si O Si O O O O O Si Si O O O O O O O Si O O Si O O O O O Si O O O O Si O Si O Si O O Si O O O Si O O O Si O Si Si Si Si Si O O O O O O O O O Si Si Si Si O Si O Si Hf O O O Hf Hf O O O O O O Hf Hf O O O O O O O O O O O O O O O Hf Hf O O Hf Hf O O Hf Hf O O O Hf O O Hf Hf Hf O Hf O O O O O Hf O O Hf Hf O Hf O O O O Hf Hf O O Hf Hf O Sc Sc O O Ti O O O O Sc O Sc O O Sc Sc O O Ti O", "tags": "000100110111100000111011001101010000010101100100101111111100111110000000112212212121222121111221222222112111122221221122112121122211211112121112111111111111111111111", "positions_angstrom": [[3.497, 2.172, 6.421], [4.709, 10.22, 8.748], [0.591, 2.062, 8.783], [7.41, 2.547, 9.534], [2.102, 1.363, 6.432], [1.678, 7.81, 5.324], [0.733, 1.986, 10.349], [3.432, 0.301, 10.99], [9.574, 1.588, 8.44], [8.572, 0.268, 10.57], [6.061, 3.419, 9.393], [3.806, 4.958, 14.13], [3.039, 3.573, 10.998], [1.025, 2.388, 5.766], [9.637, 4.157, 6.514], [4.038, 8.484, 5.976], [7.383, 0.137, 8.39], [5.687, 0.768, 6.581], [4.81, 8.49, 10.644], [6.222, 4.786, 12.177], [1.241, 5.579, 10.866], [10.448, 8.305, 9.056], [4.726, 10.114, 10.405], [7.61, 4.118, 12.532], [1.365, 6.654, 7.704], [8.922, 6.267, 8.135], [9.374, 6.457, 10.801], [3.854, 6.026, 10.702], [2.509, 8.99, 6.082], [0.594, 7.666, 12.37], [2.26, 10.498, 5.556], [2.322, 7.946, 9.959], [4.19, 7.248, 8.352], [8.236, 1.189, 9.258], [9.948, 6.637, 5.789], [6.011, 10.142, 7.723], [7.526, 5.428, 6.095], [3.866, 7.425, 9.934], [5.747, 3.474, 6.496], [5.208, 8.411, 13.493], [4.978, 2.168, 7.036], [9.675, 3.016, 14.92], [2.681, 5.306, 12.992], [4.911, 2.234, 8.679], [9.001, 5.64, 6.643], [10.327, 5.132, 13.058], [5.216, 6.1, 6.456], [1.629, 1.094, 7.98], [2.718, 5.068, 11.342], [0.963, 3.523, 8.143], [6.642, 7.672, 13.136], [9.566, 7.007, 9.357], [7.535, 10.357, 11.787], [4.827, 9.572, 14.554], [0.144, 6.183, 11.919], [4.247, 6.183, 15.097], [7.226, 7.02, 14.536], [6.348, 6.414, 12.117], [6.573, 4.87, 8.549], [2.074, 9.091, 7.634], [7.548, 8.784, 12.312], [6.068, 0.175, 11.123], [1.646, 2.203, 13.304], [7.27, 3.017, 18.392], [0.744, 8.404, 13.824], [6.244, 4.941, 6.942], [4.938, 7.596, 6.984], [1.471, 7.997, 8.63], [6.199, 8.6, 7.256], [1.042, 6.544, 6.105], [1.518, 5.007, 5.821], [0.704, 3.779, 6.541], [10.014, 7.327, 19.727], [7.971, 5.112, 16.345], [6.324, 6.513, 21.714], [9.824, 3.99, 21.525], [6.395, 1.502, 19.442], [8.074, 5.397, 22.007], [8.07, 9.276, 23.46], [8.235, 8.421, 16.784], [6.324, 3.988, 21.523], [1.153, 1.457, 19.908], [2.824, 6.512, 21.716], [8.028, 0.504, 19.882], [4.573, 5.398, 22.006], [1.072, 0.15, 21.992], [8.077, 6.838, 23.527], [4.805, 1.349, 16.583], [9.823, 1.269, 21.706], [3.602, 0.061, 14.157], [7.642, 5.68, 19.859], [0.507, 5.269, 15.937], [1.591, 1.523, 15.983], [4.571, 9.277, 23.464], [4.574, 6.837, 23.53], [10.242, 3.173, 17.785], [6.321, 9.24, 21.511], [4.572, 4.024, 23.476], [9.824, 6.515, 21.705], [4.572, 1.582, 23.521], [9.824, 9.243, 21.509], [6.324, 7.987, 23.097], [9.093, 6.86, 16.013], [6.339, 0.033, 17.959], [2.824, 9.238, 21.51], [6.417, 7.453, 19.705], [6.033, 4.641, 18.813], [2.315, 3.445, 18.251], [8.328, 1.098, 16.792], [1.072, 5.398, 22.005], [9.824, 7.985, 23.092], [1.074, 4.024, 23.477], [1.073, 1.581, 23.523], [0.916, 5.638, 19.87], [2.824, 7.986, 23.097], [2.823, 1.264, 21.705], [4.865, 3.054, 19.388], [4.224, 10.03, 17.908], [9.824, 2.731, 23.104], [6.323, 2.73, 23.103], [0.75, 10.029, 13.692], [0.813, 1.386, 17.93], [8.072, 4.023, 23.479], [2.872, 1.021, 18.115], [2.822, 3.988, 21.521], [5.204, 4.334, 16.973], [1.177, 8.217, 19.836], [4.572, 0.148, 21.991], [1.069, 6.836, 23.527], [6.323, 1.265, 21.708], [8.578, 3.199, 16.634], [3.025, 2.21, 19.8], [8.073, 1.581, 23.525], [2.912, 7.362, 19.378], [4.695, 8.478, 19.303], [4.541, 0.594, 19.894], [10.021, 6.599, 17.876], [1.072, 9.276, 23.463], [0.934, 4.976, 17.896], [8.073, 0.151, 21.991], [4.515, 8.949, 16.052], [6.157, 6.602, 17.885], [8.444, 9.91, 18.029], [2.823, 2.73, 23.101], [5.68, 4.046, 10.814], [6.093, 5.946, 16.009], [2.996, 7.484, 16.175], [3.025, 3.874, 15.062], [7.017, 2.643, 15.247], [1.899, 0.774, 14.37], [2.724, 8.712, 17.808], [10.003, 7.896, 14.685], [2.087, 7.986, 14.595], [8.203, 8.336, 19.46], [0.844, 4.027, 14.378], [2.602, 6.178, 17.764], [8.23, 2.636, 13.568], [7.926, 0.864, 12.95], [10.364, 10.203, 18.003], [2.32, 1.839, 11.405], [3.694, 2.994, 16.764], [5.141, 4.432, 13.382], [6.23, 10.38, 14.758], [6.533, 1.068, 16.037], [4.676, 5.865, 19.928]]}, "run_times": ["melt and quench of 2 cells with the learned potential PET-MAD, 64 runs (165 atoms): 2,443 to 5,454 s each on 4 vCPUs (AMD EPYC, Intel Xeon).", "r²SCAN relaxation, 128 runs (165 atoms): 82 to 1,142 s each on 16 vCPUs (AMD EPYC, Intel Xeon).", "HSE06 single point, 4 runs (165 atoms): 401 to 666 s each on 16 vCPUs (AMD EPYC)."]}